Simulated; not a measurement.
{"material": "amorphous Sc₀.₈Nb₀.₂O₁.₇ on 4H-SiC", "family": "amorphous insulators on GaN and silicon carbide", "design": {"channel": "4H-SiC", "host": "Sc", "guest": "Nb", "share": 0.2, "nitrogen": 0}, "what": "band alignment of amorphous Sc₀.₈Nb₀.₂O₁.₇ on 4H-SiC(0001)", "method": "The line-up is the mean of 10 stacks in r²SCAN, and the insulator's edges are the median of 6 vibrating cells in dielectric-dependent PBE0. All were quenched with the learned potential PET-MAD. The channel's edges are HSE06's, with spin–orbit coupling. The code is our DFT code, but for the channel's lattice and spin–orbit shift and the permittivity, which are VASP's. The interfaces are abrupt, with no interlayer. A stack has a gap if r²SCAN gives it over 0.3 eV at its one k-point. The others are averaged in, and the barriers are unsound if they are the majority. VASP is version 6.6.1, in our patched build r9 for the channel, and our patched build r10 for the permittivity. Stacks and cells of the glass are tested by their structures, with limits of our own, and those that fail are left out of the means. A stack fails if no chain of bonds leads through its insulator, if it holds a molecule of N₂, or if it partly crystallised. A cell of the glass fails for either of the last two reasons, and also counts as partly crystallised if neighbouring cations' bond-order vectors q₆ overlap by over 0.5 on average. One with a bond between two anions is also run in r²SCAN on 2×2×2 k-points, and fails unless it has a gap of at least 0.5 eV there. Any that fail several tests are counted under only one. The method's own check against measurements was made without these tests. In 1 of the 6 cells of the glass that count, the conduction edge passes over a different number of empty levels in the snapshot than at rest, so its shift with the vibrations is partly a change of level. PET-MAD gives forces in two ways, as the gradient of its energy and by a quicker direct prediction, which needn't agree with it. The glass alone was quenched with the gradient. The stacks, and the glasses in the method's own check against measurements, were quenched with the direct forces. On average, the middles of the stacks' films are 81% as dense as the glass. The optical permittivity is from r²SCAN in VASP.", "check_against_measurements": {"summary": "Barriers for holes were compared with 18 photoemission values from three groups, mostly of simple oxides on GaN. A change of insulator within one group's values was 0.63 eV off, against 1.03 eV for predicting no change, but among the metal oxides alone it was hardly better than predicting no change. Barriers for electrons failed the same check (1.6 eV off, no better than no change), and oxynitrides, the interface's own dipole and the other properties are unchecked.", "properties": {"barrier for holes": {"bar": "missed, with an error in a change of 0.63 eV, where 0.5 was allowed and predicting no change gives 1.03", "least_change_taken_as_resolved": "0.65 eV"}}, "failed": {"barrier for electrons": "an error in a change of 1.63 eV, against a bar of 0.50 and 1.60 for predicting no change"}}, "known_limit": "Against 12 measured cases on GaN and SiC, ten of this method's conduction edges were within about 0.8 eV, as often high as low. MgO's was about 3 eV too low, and that of an oxide of Al and Ti 1.5 eV too high. So a change in the barrier for electrons between insulators was no better than predicting none.", "caveats": ["By our own rule, a cell is partly crystallised if its cations' strongest Bragg peak is over half a perfect crystal's. Glassy ones have 0.15 to 0.4 of it, and some lie between.", "The hybrid's gaps of these glasses can miss those of real films by about 2 eV either way. Silica's is 9.9 eV against a measured 8.9 (Afanas'ev and Stesmans, 2000), and MgO's barriers on GaN are 2.3 eV for holes and 0.1 for electrons, against a measured 1.2 and 2.8 (Supardan and colleagues, 2019)."], "percent_of_stacks_with_a_gap": 100.0, "channel_gap_ev": 3.137, "values": {"electron_barrier_ev": -0.031, "hole_barrier_ev": 2.209, "insulator_gap_ev": 5.315, "density_g_cm3": 3.888, "optical_permittivity": 4.252}, "standard_errors_of_sampling": {"electron_barrier_ev": 0.099, "hole_barrier_ev": 0.117, "insulator_gap_ev": 0.111, "density_g_cm3": 0.049, "optical_permittivity": 0.076}, "tests_of_the_structures": {"stacks": {"calculated": 10, "passed": 10}, "cells_of_the_glass": {"calculated": 6, "passed": 6}}, "definitions": "The barrier for holes is the channel's valence edge less the insulator's, and that for electrons is the insulator's conduction edge less the channel's. By our own rule, the glass's valence edge passes over one filled level for every 20 anions, which in oxides usually puts it 0.2 to 0.7 eV under the highest, and with nitrogen can put it further. Its conduction edge passes over up to as many empty levels that are spread over fewer than ten atoms.", "run_times": ["r²SCAN and HSE06 on the channel's crystal in our DFT code (8 atoms): 8 s on 16 vCPUs (Intel Xeon).", "melt and quench of the insulator on the channel with PET-MAD, 10 runs (277 atoms): 581 to 1,814 s each on 16 vCPUs (AMD EPYC, Intel Xeon).", "r²SCAN relaxation of the stack in our DFT code, 10 runs (373 atoms): 187 to 442 s each on 16 vCPUs (Intel Xeon).", "melt, quench and vibrations of the glass with PET-MAD, on its energy's gradient, 6 runs (108 atoms): 3,341 to 3,578 s each on 4 vCPUs (AMD EPYC).", "r²SCAN relaxation of the glass in our DFT code, 6 runs (108 atoms): 97 to 418 s each on 16 vCPUs (AMD EPYC, Intel Xeon).", "levels of the glass in our DFT code, once with HSE06 and twice with dielectric-dependent PBE0, 6 runs (108 atoms): 257 to 333 s each on 16 vCPUs (AMD EPYC)."]}